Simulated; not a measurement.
{"formula": "CeVI6", "space_group": "P-31m", "property": "a calculation that gave no result", "of": {"calculation": "a fit to the energies of spin orders", "settings": {"transition": "Curie"}}, "method": {"name": "a fit to the energies of spin orders, for the crystal as relaxed in r²SCAN+U+rVV10 (U = 1 eV on V)", "program": "The DFT code for the ground state"}, "notes": ["The remaining notes are on the crystal's structure and ground state.", "r²SCAN leaves the 4f electron of trivalent Ce at the Fermi level, which can make an insulator a metal. A partly filled 4f shell has several states in r²SCAN, and a calculation can end in one that is up to 0.1 eV per atom above the lowest.", "Beside the open 4f shell of trivalent Ce, Eu or Yb, the gap in r²SCAN+U+rVV10 usually opens at the 4f levels, and was 4 to 8 times too narrow in our tests on five oxides.", "r²SCAN+U+rVV10 can choose the wrong magnetic order, or give one to a crystal that really has none."], "structure": {"cell": {"a": 7.248, "c": 7.088}, "sites": [["Ce", "1a", 0, 0, 0], ["V", "1b", 0, 0, 0.5], ["I", "6k", 0.3234, 0, 0.2691]], "relaxed_in": "r²SCAN+U+rVV10 (U = 1 eV on V)", "starting_structure": "a calculated one from the Alexandria database"}, "ground_state": {"method": "r²SCAN+U+rVV10", "program": "dft", "energy_above_hull_meV_per_atom": 53, "magnetic_order": "ferromagnetic"}, "notes_on_the_results": {"notes": ["The calculation in r²SCAN+U+rVV10 (U = 1 eV on V) gave no ordering temperature. The couplings were to be fitted to the energies of collinear orders. 13 runs were made, in cells of up to 32 atoms, of which 7 are left out, for moments that changed their sizes or directions. The k-meshes have 16 to 60 points. That leaves too few to fix the couplings, so there are no values. Spins that turn over or change size with their order don't follow a Heisenberg model.", "The remaining notes are on the crystal's structure and ground state.", "The crystal's relaxation began in space group C2/m with 8 atoms in the primitive cell, and ended within 0.03 Å of the higher symmetry of space group P-31m."]}, "run_times": {"this_calculation": ["r²SCAN+U+rVV10 single point, 10 runs (spin-polarised): from 2.8 min to 17 min (both of those: 16 atoms, 36 k-points) on 16 vCPUs, summing to 88 min.", "r²SCAN+U+rVV10 single point, 2 runs (8 atoms, 60 k-points, spin-polarised): 7.3 to 7.9 min each on 4 vCPUs (Intel Xeon).", "r²SCAN+U+rVV10 single point (32 atoms, 16 k-points, spin-polarised): 14 min on 32 vCPUs (Intel Xeon).", "Together these used 32 vCPU-hours."]}}